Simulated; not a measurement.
{"formula": "Sc3Pd2Ga3", "space_group": "P-62m", "property": "Bader charges", "method": {"name": "r²SCAN, with Bader's analysis of the density", "program": "our DFT code", "known_error": "In our tests on over 100 crystals, our DFT code's and VASP's mean charges of an element differed by 0.01 e in the median, and by about 0.3 e at most, in perchlorates, where our DFT code's match a calculation with all the electrons."}, "notes": ["A Bader charge is not an oxidation state: in a salt it's usually smaller, and in an alloy it also counts how the atoms share the space.", "Our own script averages the atoms' charges, and gives any maximum of the density on a bond between two like atoms of a non-metal or metalloid to those atoms.", "Electrons between the atoms, as in an electride, count as an atom's unless the density has a maximum there."], "structure": {"cell": {"a": 7.026, "c": 3.381}, "sites": [["Sc", "3f", 0.404, 0, 0], ["Pd", "2d", "1/3", "2/3", 0.5], ["Ga", "3g", 0.7678, 0, 0.5]], "relaxed_in": "r²SCAN", "starting_structure": "a calculated one from the Alexandria database"}, "values": {"mean_charges_e": {"Sc": 1.57, "Pd": -1.47, "Ga": -0.59}, "mean_basin_volumes_Å3": {"Sc": 11.1, "Pd": 22.8, "Ga": 21.9}}, "ground_state": {"method": "r²SCAN", "program": "our DFT code", "energy_above_hull_meV_per_atom": 77, "magnetic_order": "none"}, "run_times": {"this_property": ["Our DFT code, r²SCAN single point with Bader charges (8 atoms, 735 k-points): 31 s on 4 vCPUs (AMD EPYC)."]}}